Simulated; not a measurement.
{"formula": "Ba2InGaS5", "space_group": "Cmc2_1", "property": "dielectric response", "method": {"name": "r²SCAN perturbation theory for the field, and r²SCAN+rVV10 finite displacements for the vibrations, at 0 K", "program": "dft", "known_error": "In our tests against measurements, in r²SCAN, electronic permittivities of main-group and closed-shell compounds were typically 4% too high (65 crystals), and static ones under 20 were 4% off (85, mostly measured at room temperature)."}, "notes": ["The indices and the reflectance, at normal incidence, hold well below the gap and above the vibrations, and the polarisability is by Clausius and Mossotti's relation. A single permittivity is a mean over directions, and the single index and the reflectance follow from the mean electronic permittivity. The principal indices are listed lowest first, and the birefringence is their spread.", "Tensors have x along a and y in the plane of a and b, and a Born tensor is that of the atom at its site's listed position, with a row for each direction of the field. An element's sites are numbered in the structure's order.", "The listed frequencies are harmonic, at Γ and transverse, with each degenerate set given once. Stability away from Γ wasn't calculated.", "The static permittivity is for a cell that keeps its shape, so it leaves out any part from a piezoelectric strain.", "The remaining notes are on the crystal's structure and ground state.", "The gap in r²SCAN+rVV10 is typically 20 to 30% too narrow, by our tests."], "values": {"static_permittivity": 13.9, "electronic_permittivity": 5.45, "ionic_permittivity": 8.47, "refractive_index": 2.33, "principal_refractive_indices": [2.296, 2.296, 2.409], "birefringence": 0.113, "reflectance_below_the_gap": 0.16, "electronic_polarisability_Å3_per_formula_unit": 32.4, "static_permittivity_tensor": [[14.3, 0, 0], [0, 14.4, 0], [0, 0, 13.0]], "electronic_permittivity_tensor": [[5.8, 0, 0], [0, 5.27, 0], [0, 0, 5.27]], "born_charges_e": [{"site": "Ba1", "mean": 2.69, "tensor": [[2.48, 0, 0], [0, 2.61, 0.46], [0, 0.5, 2.97]]}, {"site": "Ba2", "mean": 2.79, "tensor": [[2.7, 0, 0], [0, 2.75, -0.25], [0, 0.16, 2.92]]}, {"site": "In", "mean": 3.34, "tensor": [[4.13, 0, 0], [0, 3.25, -0.26], [0, -0.29, 2.65]]}, {"site": "Ga", "mean": 2.53, "tensor": [[3.09, 0, 0], [0, 2.44, 0.36], [0, 0.44, 2.07]]}, {"site": "S1", "mean": -2.12, "tensor": [[-2.88, 0, 0], [0, -1.98, -0.11], [0, 0.09, -1.5]]}, {"site": "S2", "mean": -2.42, "tensor": [[-2.96, 0, 0], [0, -1.82, 0.14], [0, 0.16, -2.47]]}, {"site": "S3", "mean": -2.32, "tensor": [[-2.45, 0, 0], [0, -2.38, -0.11], [0, -0.19, -2.15]]}, {"site": "S4", "mean": -2.34, "tensor": [[-2.21, 0, 0], [0, -2.32, -0.01], [0, -0.04, -2.5]]}, {"site": "S5", "mean": -2.15, "tensor": [[-1.91, 0, 0], [0, -2.54, -0.18], [0, -0.16, -1.99]]}], "infrared_active_frequencies_cm-1": [42, 50, 52, 65, 68, 72, 78, 79, 82, 83, 91, 93, 97, 101, 113, 125, 131, 132, 161, 163, 186, 187, 194, 196, 205, 217, 223, 228, 232, 254, 254, 263, 269, 285, 292, 293, 297, 300, 315, 316, 373, 389], "permittivity_that_each_adds": [0.51, 0.03, 0.0, 1.48, 0.18, 0.0, 0.03, 0.18, 0.02, 0.16, 0.18, 0.37, 0.0, 0.13, 0.11, 0.08, 0.04, 0.64, 0.25, 0.01, 0.06, 0.05, 0.97, 0.13, 0.57, 0.46, 0.63, 0.25, 0.26, 0.05, 0.0, 0.05, 0.2, 0.01, 0.08, 0.05, 0.02, 0.02, 0.0, 0.08, 0.07, 0.02], "other_optical_frequencies_cm-1": [58, 63, 73, 92, 126, 187, 192, 225, 270], "highest_polar_longitudinal_frequency_cm-1": 393}, "structure": {"cell": {"a": 3.963, "b": 18.193, "c": 12.611}, "sites": [["Ba", "4a", 0, 0.1166, 0], ["Ba", "4a", 0, 0.1289, 0.3721], ["In", "4a", 0, 0.215, 0.659], ["Ga", "4a", 0, 0.4383, 0.2477], ["S", "4a", 0, 0.052, 0.6467], ["S", "4a", 0, 0.2899, 0.0249], ["S", "4a", 0, 0.3157, 0.3016], ["S", "4a", 0, 0.3512, 0.6839], ["S", "4a", 0, 0.4989, 0.4009]], "relaxed_in": "r²SCAN+rVV10", "starting_structure": "a calculated one from the Alexandria database"}, "ground_state": {"method": "r²SCAN+rVV10", "program": "dft", "energy_above_hull_meV_per_atom": 29, "magnetic_order": "none"}, "notes_on_the_results": {"notes": ["Of the 8.47 that the ions add to the mean permittivity, 1.48 comes from the vibration at 65 cm⁻¹ (kinetic energy 43% S, 23% Ba, 23% Ga and 11% In) and 0.97 from that at 194 cm⁻¹ (83% S and 15% Ba). The lowest vibration that adds 0.1 or more is at 42 cm⁻¹ (32% Ba, 28% In, 27% S and 13% Ga), and adds 0.51. The polar vibrations' mean frequency, weighted by what each adds and taken over inverse squares, is 93 cm⁻¹.", "The lowest optical vibration's kinetic energy is 32% Ba, 28% In, 27% S and 13% Ga, and the highest one's 67% S and 32% Ga."]}, "run_times": {"this_property": ["r²SCAN+rVV10 finite-difference Γ-point phonons with their ground state (18 atoms, 40 k-points): 3.3 min on 16 vCPUs (Intel Xeon).", "r²SCAN DFPT permittivity and Born charges with their ground state (18 atoms, 40 k-points, further k-points of its own for the field's response): 46 s on 16 vCPUs (AMD EPYC).", "Together these used 65 vCPU-minutes."]}}